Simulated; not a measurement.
{"material": "NiSn with Pt on 3 of 10 Ni sites and Zn on 3 of 10 Sn sites", "family": "alloyed compounds of solder joints and wire bonds", "design": {"compound": "NiSn", "pad_additive": "Pt", "pad_percent": 30, "solder_additive": "Zn", "solder_percent": 30}, "formula": "Ni7Pt3Sn7Zn3", "started_from": "a structure of the plain compound from a list of calculated crystals, which a learned potential may have relaxed", "space_group_of_that_start": "P6_3/mmc", "method": "r²SCAN, at 0 K, with the cell and atoms relaxed and without spin–orbit coupling", "check_against_measurements": {"summary": "For plain compounds the change of volume passed its check against diffraction, where differences between two missed by 1.6 percentage points (root mean square, 106 crystals), or 2.1 for those of Fe and Co (19). So did an additive's effect on it in alloys without Fe or Co, missing by 0.8 in 10 series. The heat was compared with calorimetry on 52 crystals, and on 11 additions, whose effects it missed by 3.7 kJ for each mole of atoms, against a bar of 2.5, and the energy above rivals is unchecked.", "properties": {"change of volume": {"bar": "missed, with an error in an additive's effect of 1.01 percentage points in alloys with Fe or Co, the only ones that missed, against a bar of 1 and 1.7 for predicting no change", "least_change_taken_as_resolved": "2.2 percentage points"}, "heat of reaction": {"bar": "missed, with an error in a change of 11 kJ for each mole of atoms, against a bar of 8 and 27 for predicting no change", "least_change_taken_as_resolved": "11.1 kJ/mol of atoms"}}}, "warnings": "The compound is in the lowest of the ordered structures that were tried, which isn't always the one that is known, and it may form only when hot or under pressure. Most measured compounds of Cu, Ni, Fe and Co give out more heat than is calculated, so a positive heat needn't mean that one doesn't form. The rivals are the elements and a list of binary compounds, calculated in the same way, with no solid solutions or ternary compounds. Phonons aren't tested.", "volume_change_on_forming_from_the_solid_elements_percent": -5.05, "heat_of_formation_kJ_per_mole_of_atoms": -27.34, "energy_above_its_rivals_kJ_per_mole_of_atoms": 9.91, "rivals_lowest_mixture_by_shares_of_the_atoms": {"NiSn": 0.4, "NiZn": 0.3, "PtSn": 0.3}, "largest_move_of_an_atom_on_relaxing_angstrom": 0.33, "largest_strain_of_the_cells_shape_percent": 4.8, "passes_the_test_of_stability": false, "test_of_stability": "On relaxing, no atom moves by over 0.6 Å and the cell's shape strains by at most 12%. The crystal also lies at most 5 kJ for each mole of atoms above its rivals, or, if the compound without additives already lies above its own rivals, at most 5 kJ more than that.", "volume_cubic_angstrom_per_atom": 16.888, "density_g_per_cm3": 9.947, "structure_before_relaxing": {"cell_angstrom": [[6.3797, 0.0, 0.0], [0.0, 6.8458, 0.0], [-0.2582, -3.4229, 7.7564]], "symbols": ["Ni", "Ni", "Sn", "Sn", "Ni", "Ni", "Sn", "Sn", "Ni", "Pt", "Zn", "Zn", "Ni", "Pt", "Sn", "Sn", "Ni", "Pt", "Sn", "Zn"], "fractional_positions": [[0.8, 0.4, 0.8], [0.5, 0.5, 0.0], [0.45, 0.18333, 0.7], [0.15, 0.61667, 0.9], [0.6, 0.8, 0.6], [0.3, 0.9, 0.8], [0.25, 0.58333, 0.5], [0.95, 0.01667, 0.7], [0.4, 0.2, 0.4], [0.1, 0.3, 0.6], [0.05, 0.98333, 0.3], [0.75, 0.41667, 0.5], [0.0, 0.0, 0.0], [0.7, 0.1, 0.2], [0.65, 0.78333, 0.9], [0.35, 0.21667, 0.1], [0.2, 0.6, 0.2], [0.9, 0.7, 0.4], [0.85, 0.38333, 0.1], [0.55, 0.81667, 0.3]]}, "structure_after_relaxing": {"cell_angstrom": [[6.4084, 0.0492, -0.2581], [0.0566, 6.8984, 0.0831], [-0.6019, -3.3626, 7.6235]], "symbols": ["Ni", "Ni", "Sn", "Sn", "Ni", "Ni", "Sn", "Sn", "Ni", "Pt", "Zn", "Zn", "Ni", "Pt", "Sn", "Sn", "Ni", "Pt", "Sn", "Zn"], "fractional_positions": [[0.78815, 0.40049, 0.79632], [0.50515, 0.50525, 0.0088], [0.44672, 0.18182, 0.70747], [0.1494, 0.62078, 0.89583], [0.58699, 0.80661, 0.60048], [0.30036, 0.90025, 0.79987], [0.25108, 0.58245, 0.49513], [0.93751, 0.01714, 0.7027], [0.41013, 0.20408, 0.40706], [0.07671, 0.29062, 0.58059], [0.09628, 0.9612, 0.29223], [0.72935, 0.44698, 0.50411], [0.01593, -0.00362, 0.00293], [0.72924, 0.09418, 0.22828], [0.65623, 0.77855, 0.90503], [0.36185, 0.21888, 0.10284], [0.20579, 0.59109, 0.19079], [0.8796, 0.71022, 0.38505], [0.85742, 0.36589, 0.09429], [0.51616, 0.82718, 0.30021]]}, "additives_sites": "One ordered arrangement, the lowest that the learned potential PET-MAD found on relaxing candidates. It also gave the starting volume.", "run_times": ["search of arrangements with the learned potential PET-MAD (20 atoms): 67 s on 16 vCPUs (Intel Xeon).", "r²SCAN relaxation of the cell, 2 runs (20 atoms): 1,995 to 4,930 s each on 16 vCPUs (AMD EPYC, Intel Xeon).", "r²SCAN bands in the DFT code (20 atoms): 247 s on 16 vCPUs (AMD EPYC)."]}